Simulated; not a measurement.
{"formula": "MgAgZn2", "space_group": "I-4m2", "property": "Bader charges", "method": {"name": "r²SCAN, with Bader's analysis of the density", "program": "our DFT code", "known_error": "In our tests on over 100 crystals, our DFT code's and VASP's mean charges of an element differed by 0.01 e in the median, and by about 0.3 e at most, in perchlorates, where our DFT code's match a calculation with all the electrons."}, "notes": ["Sites are numbered by element in the order of the structure's list, and are given only where an element's atoms differ by 0.05 e or more.", "A Bader charge is not an oxidation state: in a salt it's usually smaller, and in an alloy it also counts how the atoms share the space.", "Our own script averages the atoms' charges, and gives any maximum of the density on a bond between two like atoms of a non-metal or metalloid to those atoms.", "Electrons between the atoms, as in an electride, count as an atom's unless the density has a maximum there."], "structure": {"cell": {"a": 4.179, "c": 7.357}, "sites": [["Mg", "2a", 0, 0, 0], ["Ag", "2c", 0, 0.5, 0.25], ["Zn", "2b", 0, 0, 0.5], ["Zn", "2d", 0, 0.5, 0.75]], "relaxed_in": "r²SCAN", "starting_structure": "a calculated one from the Alexandria database"}, "values": {"mean_charges_e": {"Mg": 1.58, "Ag": -0.91, "Zn": -0.34}, "charges_of_unlike_sites_e": {"Zn1": -0.24, "Zn2": -0.43}, "mean_basin_volumes_Å3": {"Mg": 5.8, "Ag": 22.7, "Zn": 17.8}}, "ground_state": {"method": "r²SCAN", "program": "our DFT code", "energy_above_hull_meV_per_atom": 78, "magnetic_order": "none"}, "notes_on_the_results": {"notes": ["The remaining notes are on the crystal's structure and ground state.", "Another structure of this formula, one from OQMD in space group Pmmn, lies 36 meV per atom below the crystal."]}, "run_times": {"this_property": ["Our DFT code, r²SCAN single point with Bader charges (4 atoms, 3,456 k-points): 35 s on 4 vCPUs (Intel Xeon)."]}}